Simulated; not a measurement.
{"formula": "BaGeSi3O9", "space_group": "P-6c2", "property": "band gap under pressure", "method": {"name": "r²SCAN, from cells of slightly less and more volume with the shape and atoms relaxed, at 0 K", "program": "dft", "known_error": "In our tests of r²SCAN on nine mostly stiff crystals without moments, the gap's dE/d ln V was on average 1.0 eV from the measured one and its dE/dP 7 meV per GPa, though a soft crystal's error per GPa can be many times that."}, "notes": ["The remaining notes are on the crystal's structure and ground state.", "The gap in r²SCAN is typically 20 to 30% too narrow, by our tests."], "structure": {"cell": {"a": 6.599, "c": 9.572}, "sites": [["Ba", "2a", 0, 0, 0], ["Ge", "2c", "1/3", "2/3", 0], ["Si", "6k", 0.4529, 0.039, 0.25], ["O", "6k", 0.4075, 0.2635, 0.25], ["O", "12l", 0.1013, 0.4281, 0.1097]], "relaxed_in": "r²SCAN", "starting_structure": "a calculated one from the Materials Cloud three-dimensional crystals database, as copied in the data set Massive Atomic Diversity"}, "values": {"gap_slope_with_pressure_meV_per_GPa": 52.1, "gap_slope_with_log_volume_eV": -7.05, "least_direct_gap_slope_with_log_volume_eV": -7.48, "hydrostatic_bulk_modulus_GPa": 135}, "ground_state": {"method": "r²SCAN", "program": "dft", "energy_above_hull_meV_per_atom": 0, "band_gap_eV": 4.84, "magnetic_order": "none"}, "notes_on_the_results": {"notes": ["With 2% less and more volume (steps of 0.02 in ln V), and the shape and atoms relaxed, the pressure changes by +2.82 and −2.58 GPa, which is a bulk modulus of 135 GPa. Each 1% of volume changes a by 0.37% and c by 0.26%.", "The r²SCAN gap changes by +138 meV when squeezed and by −144 meV when stretched, so dE/d ln V is −7.05 eV and dE/dP is 52.1 meV per GPa.", "The least direct gap changes by +147 meV when squeezed and by −152 meV when stretched, so its dE/d ln V is −7.48 eV and its dE/dP is 55.3 meV per GPa."]}, "run_times": {"this_property": ["r²SCAN relaxation in a fixed cell, 5 runs (28 atoms, 144 k-points): from 13 s (1 step) to 27 s (5 steps) on 16 vCPUs (AMD EPYC), summing to 97 s.", "r²SCAN single point with band energies, 3 runs (28 atoms, 48 k-points, bands at 34 k-points): 13 to 17 s each on 16 vCPUs (AMD EPYC), summing to 46 s.", "Together these used 38 vCPU-minutes."]}}